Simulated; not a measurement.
{"step": "CHOH* → COH* + H*", "face": "NbSi₂(10-12)", "about": "Part of a network of reactions for the thermal atomic layer deposition of NbSi2 on itself. The slab was cut from the crystal at rev-vdW-DF2's lattice (a = 4.810, c = 6.607 Å), and is 7.6 Å thick, with its lowest 52% of atoms held and Si outermost. In rev-vdW-DF2 it had the lowest surface energy, by only 1 to 3%, of 24 endings of 6 low-index faces that aren't polar, each in its smallest cell, at chemical potentials midway between those of the film's equilibria with its two neighbouring solids. In rev-vdW-DF2's tests of this slab with Cl, CO and an adatom, a finer k-mesh than the energies' moved an energy of adsorption by up to 0.006 eV (0.5%), a wider cell (where the site was the same) by 0.01 eV (1.0%), and more held layers by 0.03 eV (2.5%), where the percentages are of those energies' mean size.", "method": "Plane-wave PAW DFT in our DFT code. rev-vdW-DF2 made the structures and vibrations, from starts that learned potentials proposed, and r²SCAN+rVV10, optB88-vdW and RPBE are single points on those structures. optB88-vdW is close kin to rev-vdW-DF2, so their agreement shows little, and RPBE has no dispersion, so it binds large fragments too weakly. A star marks what is adsorbed. Each fragment is alone in its cell on a clean face, where a film that grows is crowded and rough. Energies are electronic, with no zero-point energy unless they say so. The slab is Nb27Si60, with its lowest 45 atoms held, in a cell of 1.53 nm² by 22.5 Å, with a dipole correction. Its k-mesh is 2×2 shifted for structures and 3×3 shifted for energies, which are extrapolated from a Gaussian smearing of 0.2 eV. Each energy had a search for lower electronic states. rev-vdW-DF2's also tested for a magnet, and the other methods have spin only where it found one. Wavenumbers are with the slab held still, so by the reduced mass the stretch of a bond to one of its atoms is too low, by up to about half where that atom is much the lighter. Reactants and products are each at their lowest found, and apart, from runs that aren't among those timed here. Atoms count as bonded within 1.22 times the sum of their covalent radii plus 0.1 Å, and hollows of different stacking aren't told apart.", "search": "The learned potential PET-MAD began 18 scans and 40 guesses with the bonds half made, and refined the lowest, which it also tried at 24 other places. Another learned potential climbed from 32 copies of the lowest tops. DFT tried 4 of the lowest paths, and a lower one may exist. Moves between sites and conformers are taken to be faster than the step. One calculator jumped between all these structures, which is the likely cause of any warning on its trajectory's energy.", "known_errors": ["Against 15 barriers of small molecules on Ru, Rh, Ir and NiAl, derived from measurements (three are those of functionals that match molecular beams, one of them RPBE), the mean absolute error was 0.41 eV (46% of the mean size) in rev-vdW-DF2, 0.50 (55%) in r²SCAN+rVV10, 0.35 (39%) in optB88-vdW and 0.16 (18%) in RPBE. On average rev-vdW-DF2 put the 7 from the gas 0.56 eV (77%) too low, the 5 splittings on the surface 0.29 eV (31%) too low and the 3 recombinations 0.28 eV (22%) too high. In rev-vdW-DF2, 29 differences between them of over 0.2 eV (0.87 on average) were 58% off, and 86% had the right sign. So rev-vdW-DF2 missed our pass mark (0.2 eV and 25%, with differences under 50% off and 85% right in sign). RPBE met it. Trends between faces are barely tested. No measured case had a halogen, a precursor or a large ligand, or was on Mo or a silicide.", "A random 162 steps were searched again on PET-MAD alone, about three times as hard and from another seed. In rev-vdW-DF2 its top was over 0.1 eV lower (about 14% of a typical barrier) in 24, and that much higher in 11. Only 10 of the lower ones were converged saddles that lead to the products, and those were at most 0.5 eV lower.", "As a test of the program alone, VASP made r²SCAN+rVV10 single points on the same structures for 1099 steps of smaller fragments without spin. Its barriers differed from our DFT code's by a mean 0.004 eV (0.6% of their mean size), and by at most 0.03."], "outcome": "The top is a saddle that was converged on DFT's forces, with a negative curvature along its mode. DFT relaxations from its two sides gave the structures before and after it. Those could stop at 0.05 eV/Å, so either may be a shelf and no true minimum.", "top_above_the_reactants_eV": {"rev-vdW-DF2": 0.68, "r²SCAN+rVV10": 0.75, "optB88-vdW": 0.81, "RPBE": 0.61, "range": "0.20 eV, 28% of their mean size (0.13 eV without RPBE)"}, "reaction_energy_eV": {"rev-vdW-DF2": -0.02, "r²SCAN+rVV10": -0.05, "optB88-vdW": 0.03, "RPBE": -0.11, "range": "0.14 eV, of values near zero (0.08 eV without RPBE)", "signs": "too near zero to tell"}, "rates": {"about": "By transition-state theory, at kT/h over the highest in free energy of the top and the two sides, with no tunnelling, diffusion or count of equivalent paths. Where two fragments meet, a constant is per site, and is to be multiplied by both coverages. The adsorbate's atoms vibrate harmonically on a rigid slab, with imaginary modes and those under 50 cm⁻¹ raised to that, which understates the entropy of what is loosely bound.", "°C": [200, 300, 400], "forward": {"rev-vdW-DF2_zero_point_change_to_the_top_eV": -0.15, "rev-vdW-DF2_prefactor_over_the_top_at_300_°C_per_s": "2.1e+13", "log10_rate_constant_per_s": {"rev-vdW-DF2": [7.6, 8.7, 9.4], "r²SCAN+rVV10": [6.8, 8.0, 8.9], "optB88-vdW": [6.2, 7.5, 8.5], "RPBE": [8.3, 9.3, 10.0], "range": [2.1, 1.8, 1.5], "range_without_RPBE": [1.4, 1.2, 0.9]}}, "backward": {"rev-vdW-DF2_zero_point_change_to_the_top_eV": -0.04, "rev-vdW-DF2_prefactor_over_the_top_at_300_°C_per_s": "9.8e+12", "log10_rate_constant_per_s": {"rev-vdW-DF2": [5.9, 7.2, 8.1], "r²SCAN+rVV10": [4.8, 6.2, 7.3], "optB88-vdW": [5.1, 6.5, 7.5], "RPBE": [5.7, 7.0, 8.0], "range": [1.1, 1.0, 0.8], "range_without_RPBE": [1.1, 1.0, 0.8]}}}, "in_rev-vdW-DF2": {"apart": {"CHOH*": "C to 2 Nb and 1 Si; O to 1 Nb", "COH*": "C to 1 Nb and 2 Si", "H*": "H to 1 Nb and 1 Si"}, "along_the_path": {"before": {"eV_against_the_top_on_the_structures_mesh": -0.5, "parting_C1–H2_Å": 1.16, "bonded": "C to 2 Nb and 1 Si; H to 1 Nb"}, "top": {"eV_against_the_top_on_the_structures_mesh": 0.0, "parting_C1–H2_Å": 1.47, "bonded": "C to 2 Nb and 1 Si; H to 1 Nb"}, "after": {"eV_against_the_top_on_the_structures_mesh": -0.5, "parting_C1–H2_Å": 2.44, "bonded": "C to 2 Nb and 1 Si; H to 1 Nb and 1 Si"}}, "at_the_top": {"bonds_to_the_slab_Å": {"C1–Si(s)": [1.91], "C1–Nb(s)": [2.27, 2.29], "H2–Nb(s)": [1.82]}, "own_bonds_Å": {"C1–O3": 1.4, "O3–H4": 0.98}, "bader_charge_e": -1.25, "bader_charges_e": {"C1": -0.65, "H2": -0.12, "O3": -1.03, "H4": 0.55}, "work_function_eV": {"clean": 4.98, "with_it": 4.92}, "d_band_centre_of_the_bonded_atoms_when_clean_eV": 0.6, "largest_move_of_a_slab_atom_Å": 0.17, "wavenumbers_cm-1": "834i 160 211 274 343 360 499 622 1001 1213 1774 3581", "structure_Å": "C1 0.00 0.00 0.26; H2 1.33 0.63 0.30; O3 -0.16 0.42 1.59; H4 -1.09 0.69 1.71; Nb(s) -1.25 0.72 -1.52; Nb(s) 1.73 -0.42 -1.14; Si(s) -0.64 -1.71 -0.30"}}, "notes_on_the_results": {"doubts": ["CHOH* moves an atom of the slab by 1.11 Å, so it doesn't simply lie on the face as that was cut."]}, "run_times": ["a search for a fragment's poses with the learned potential PET-MAD (91 atoms): 145 s on 16 vCPUs (AMD EPYC).", "a search for a step's saddles with the learned potential PET-MAD (91 atoms): 414 s on 16 vCPUs (AMD EPYC).", "rev-vdW-DF2 search for a saddle and its ends in our DFT code, with the learned potential PET-MAD choosing the steps, 2 runs (91 atoms): 408 to 663 s each on 16 vCPUs (AMD EPYC).", "rev-vdW-DF2 relaxation of a slab in our DFT code (87 atoms): 33 s on 16 vCPUs (AMD EPYC).", "rev-vdW-DF2 single point on a slab in our DFT code, with a search for lower electronic states, 3 runs (87 to 91 atoms): 16 to 177 s each on 16 vCPUs (AMD EPYC).", "r²SCAN+rVV10 single point on a slab in our DFT code, with a search for lower electronic states, 2 runs (87 to 91 atoms): 120 to 126 s each on 16 vCPUs (AMD EPYC).", "optB88-vdW single point on a slab in our DFT code, with a search for lower electronic states, 2 runs (87 to 91 atoms): 36 to 165 s each on 16 vCPUs (AMD EPYC, Intel Xeon).", "RPBE single point on a slab in our DFT code, with a search for lower electronic states, 2 runs (87 to 91 atoms): 31 to 54 s each on 16 vCPUs (AMD EPYC, Intel Xeon).", "searches for saddles and their ends with a learned potential, and not DFT (91 atoms): 6 s on one shared H100.", "rev-vdW-DF2 force constants of an adsorbate by finite differences in our DFT code (91 atoms): 907 s on 16 vCPUs (Intel Xeon)."]}